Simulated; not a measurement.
{"formula": "Pr3MnBi5", "space_group": "P6_3/mcm", "property": "optical response and colour of a metal", "method": {"name": "r²SCAN+rVV10", "program": "our DFT code", "known_error": "In our tests on 21 metals, its reflectance near 633 nm missed the measured one by 4 percentage points in the median, but by 19 to 28 in copper, TiN and AuAl₂, and in an earlier test by 38 in VN."}, "notes": ["The spectrum is that of independent particles, without local fields or spin–orbit coupling. The free electrons' damping isn't calculated, but taken as 0.1 eV. The transitions between bands are smeared by 0.1 eV, and their lifetimes, which would smooth peaks and dips, are left out.", "A reflectance is a flat surface's at normal incidence, and the colour is that of its mirror reflection in daylight. They and ε are means over polarisations. The film is free-standing and has that mean ε, and the sunlight is AM1.5G. The sphere is far smaller than the wavelength, and a value for a range is a mean over photon energy.", "These are the figures of the magnetic order that is given, and can change much with that order. The plasma energy and colour can be far off if the moments are false. The 4f electrons of Pr are held in the core, so every transition from or to them is missing.", "The lowest plasmon is taken as the first energy at which ε₁ rises through zero with an ε₂ under 2, or under 5 if that zero is sharp. The strongest peak of energy loss can lie far higher. Over 8 eV ε₁ often grazes zero, so the plasmon can be many eV wide, and another zero could have counted. Its energy hasn't been tested against measurement.", "The remaining notes are on the crystal's structure and ground state.", "Pr is calculated as trivalent, with its 4f electrons held in the core, so their moment and levels are left out. Its PAW file is pslibrary's, regenerated with an added f projector that was set by agreement with VASP.", "The ground state's values with spin–orbit coupling are our DFT code's without it, plus the changes that VASP finds in r²SCAN, since our DFT code can't add it with our PAW files that hold 4f electrons in the core.", "r²SCAN+rVV10 can give a metal moments that are too large, or that the real one lacks, and can choose the wrong order."], "structure": {"cell": {"a": 9.68, "c": 6.462}, "sites": [["Pr", "6g", 0.3785, 0, 0.25], ["Mn", "2b", 0, 0, 0], ["Bi", "4d", "1/3", "2/3", 0], ["Bi", "6g", 0.7444, 0, 0.25]], "relaxed_in": "r²SCAN+rVV10", "starting_structure": "a measured one from the Crystallography Open Database"}, "values": {"unscreened_plasma_energy_of_free_electrons_eV": 3.33, "least_unscreened_plasma_energy_over_polarisations_eV": 2.22, "polarisation_of_plasmon_and_onset": "along c", "lowest_plasmon_eV": 14.37, "interband_onset_eV": null, "reflectance_percent": {"450 nm": 51, "550 nm": 53, "633 nm": 53, "650 nm": 53}, "permittivity_at_633_nm": {"ε1": 4.4, "ε2": 21}, "interband_ε2": {"0.5 eV": 63, "0.75 eV": 40, "1 eV": 20, "1.25 eV": 21, "1.5 eV": 23, "2 eV": 21, "3 eV": 16, "5 eV": 7.8}, "colour_CIELAB": {"L*": 78, "a*": -1, "b*": 2, "C*": 2}, "sunlight_absorbed_by_an_opaque_piece_percent": 44, "daylight_through_a_10_nm_film_percent": 21, "width_of_hyperbolic_range_eV": 0.0, "absorption_of_a_small_sphere_in_water_um2_per_um3": {"400 to 700 nm": 13, "700 to 1350 nm": 5.2}, "mean_interband_ε2_from_800_to_2500_nm": 31}, "ground_state": {"method": "r²SCAN+rVV10", "program": "our DFT code", "energy_above_hull_meV_per_atom": 69, "magnetic_order_without_4f_moments": "ferromagnetic"}, "notes_on_the_results": {"notes": ["The free electrons' plasma energy is 3.33 eV (2.2 across c and 4.8 along c). The plasmon is given for light polarised along c, where the crystal conducts best. That polarisation's ε₁ first rises through zero at 2.15 eV, but with an ε₂ of 18 that is too damped to count as a plasmon. The lowest zero that is sharp, or has little loss, is the plasmon at 14.37 eV.", "For light polarised along c, the ε₂ of the transitions between bands is already over 1 at 0.3 eV, the lowest energy that is looked at, so no onset is given. A clear window, in which it stays under 1 just above the plasmon, is looked for only where the plasmon lies under 5 eV.", "At 633 nm, by axis, ε is 7.8 + 22i across c and −2.5 + 20i along c. Depending on the polarisation, it reflects 51% across c and 56% along c, a contrast of 5 points.", "The absorption of a small sphere of it in water has no strong, clear peak between 0.5 and 5 eV, but rises to 69 μm² per μm³ by 5 eV. The sphere's plasmon needs ε₁ near −3.5 and a small ε₂.", "From 1.01 eV to 2.15 eV, ε₁ is negative for one polarisation and positive for another, and that is the widest of several such stretches. But to count as hyperbolic it has to be larger in size than ε₂ in both, and no such range is 0.05 eV wide. Within that stretch it comes nearest at 1.10 eV, where ε is 6.4 + 17i across c and −8.5 + 24i along c."]}, "run_times": {"this_property": ["Our DFT code, r²SCAN+rVV10 single point with independent-particle optics (18 atoms, 384 k-points, 311 bands, k·p interpolation between the k-points, spin-polarised): 3.8 min on 16 vCPUs (AMD EPYC)."]}}